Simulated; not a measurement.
{"formula": "NbV2Ir", "space_group": "Ama2", "property": "relaxed structure and formation energy", "method": {"name": "r²SCAN", "program": "our DFT code", "known_error": "On alloys and other crystals with few anions or none in our tests, it missed measured formation enthalpies by 0.05 eV per atom and volumes by 1.5% on average. Its competing phases and elements may have used any of our builds. Put on one zero, their energies agreed within 0.13 meV per atom in nine of ten, but about one magnetic run in fifty ended in another state."}, "notes": ["A learned potential took the relaxation's first steps, and DFT finished it. No distortion of lower symmetry was looked for, except any that an order of spins or orbitals brings, so the crystal may be unstable against one.", "The values with spin–orbit coupling rest on a further run, with no atom moved. All the others leave it out. In our tests on six compounds, our DFT code and VASP differed by 0.01 eV per atom on average in the coupling's effect on the formation energy.", "The hull is built from a list of measured and predicted phases of these elements, in the same method. Most of those were relaxed by a learned potential and then loosely by DFT, which in a few left the potential's cell as it was.", "In our tests the cohesive energies of 22 transition metals missed by 0.4 eV per atom on average, and a compound carries its elements' errors in proportion.", "The states at the Fermi level are averaged over about 0.1 eV.", "A label such as V1 counts that element's sites, in the structure's order.", "The formation energy is relative to bcc Nb, bcc V and fcc Ir."], "structure": {"cell": {"a": 4.892, "b": 6.943, "c": 6.935}, "sites": [["Nb", "4b", 0.25, 0.1283, 0], ["V", "4a", 0, 0, 0.3775], ["V", "4b", 0.25, 0.3774, 0.2477], ["Ir", "4b", 0.25, 0.2449, 0.624]], "relaxed_in": "r²SCAN", "before_relaxation": {"source": "a calculated one from the Open Quantum Materials Database", "space_group": "Ama2", "cell": {"a": 4.894, "b": 6.966, "c": 6.961}, "sites": [["Nb", "4b", 0.25, 0.1279, 0], ["V", "4a", 0, 0, 0.3784], ["V", "4b", 0.25, 0.3772, 0.248], ["Ir", "4b", 0.25, 0.2442, 0.6245]]}}, "values": {"formation_energy_eV_per_atom": -0.483, "energy_above_hull_meV_per_atom": 55, "cohesive_energy_eV_per_atom": 6.21, "band_gap_eV": 0.0, "states_at_fermi_level_per_eV_per_atom": 0.52, "unenhanced_sommerfeld_coefficient_mJ_per_K2_per_mol_of_atoms": 1.24, "density_g_per_cm3": 10.91, "volume_Å3_per_atom": 14.72, "magnetic_order": "none", "formation_energy_with_spin_orbit_eV_per_atom": -0.493, "band_gap_with_spin_orbit_eV": 0.0, "states_at_fermi_level_with_spin_orbit_per_eV_per_atom": 0.53, "dimensions_of_bonding": 3, "is_polar": true, "nearest_neighbours_Å": {"Nb–V": 2.44, "V–V": 2.45, "V–Ir": 2.69}, "neighbours": {"Nb": "8 V (2 at 2.44 to 2.47 and 6 at 2.98 to 3.02 Å), 4 Ir (1 at 2.73, 2 at 2.74 and 1 at 2.80 Å) and 2 Nb at 3.03 Å", "V1": "6 V (2 at 2.45, 2 at 2.97 and 2 at 3.03 Å), 4 Ir (2 at 2.70 and 2 at 2.78 Å) and 4 Nb (2 at 2.98 and 2 at 3.02 Å)", "V2": "4 Nb (1 at 2.44, 1 at 2.47 and 2 at 3.01 Å), 4 Ir (1 at 2.69, 2 at 2.73 and 1 at 2.77 Å) and 6 V (2 at 2.97, 2 at 2.98 and 2 at 3.03 Å)", "Ir": "8 V at 2.69 to 2.78 Å and 4 Nb (1 at 2.73, 2 at 2.74 and 1 at 2.80 Å) [icosahedron]"}, "lowest_mixture_of_other_formulas": [{"formula": "V3Ir", "space_group": "Pm-3n", "share_of_atoms": 0.667, "formation_energy_eV_per_atom": -0.563, "structure_is_from": "the Materials Project"}, {"formula": "Nb3Ir", "space_group": "Pm-3n", "share_of_atoms": 0.333, "formation_energy_eV_per_atom": -0.487, "structure_is_from": "the Materials Project"}], "energy_above_that_mixture_meV_per_atom": 55}, "notes_on_the_results": {"notes": ["Another structure of this formula, one built by analogy with a form of Ta₂NbIr, in space group Fm-3m, lies 62 meV per atom above the crystal.", "No lower state came from starting with parallel or opposed spins."]}, "run_times": {"relaxation_and_ground_state": ["The learned potential PET-OMat, first guess at the structure, which DFT may not use (8 atoms): 17 s on 4 vCPUs (AMD EPYC).", "Our DFT code, r²SCAN single point, 7 runs (8 atoms): from 11 s (288 k-points, light settings) to 33 s (700 k-points) on 4 vCPUs (AMD EPYC), summing to 2.5 min.", "Our DFT code, r²SCAN single point, 4 runs (spin-polarised, light settings): from 17 s to 27 s (both of those: 16 atoms, 144 k-points) on 16 vCPUs (AMD EPYC), summing to 85 s.", "Our DFT code, r²SCAN relaxation (8 atoms, 320 k-points, 5 steps): 11 s on 16 vCPUs (AMD EPYC).", "Our DFT code, r²SCAN single point with band energies (8 atoms, 360 k-points, bands at 301 k-points): 16 s on 16 vCPUs (AMD EPYC).", "Our DFT code, r²SCAN single point with density of states (8 atoms, 216 k-points, 1,728-point k-mesh for the density of states): 12 s on 16 vCPUs (AMD EPYC).", "Our DFT code, r²SCAN+SOC single point with density of states (8 atoms, 216 k-points, 1,728-point k-mesh for the density of states): 39 s on 16 vCPUs (AMD EPYC).", "Together these used 55 vCPU-minutes."]}}